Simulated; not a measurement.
{"material": "amorphous SiO₂/largely crystalline HfO₂ with an oxide layer of 75% Be and 25% Ga", "family": "dipole layers between amorphous silica and largely crystalline hafnia", "design": {"dopant": "Ga", "codopant": "Be", "share": 75}, "added_cations_1e14_per_cm2": {"Be": 5.44, "Ga": 1.81}, "method": "Learned potentials made this structure. NEP89 quenched the two films, and PET-MAD relaxed them, and then, with every mass set to 25 u, melted the middle of the stack at 5000 K, held it at 3200 K for 4.5 ps, cooled it to 1400 K in 9 ps and then to 100 K, and relaxed it. r²SCAN at 500 eV (PAW, Γ point, dipole correction) then relaxed it for up to 12 steps, towards 0.12 eV/Å. Atoms tagged 0 stayed where the potentials put them, and those tagged 2 moved as one body. The undoped stacks' and crystalline oxides' values were calculated beforehand in the DFT code, with the same PAW files. A threshold shift is the vacuum step of a blank, which is the same stack with a layer of HfO₂, less this stack's.", "check_against_measurements": "This method missed its check: for six elements, differences between mean shifts were 0.32 V off, where 0.25 was allowed and predicting no change gives 0.44. That supports a large change's direction, and not its size. The other quantities are unchecked. No measured shift was compared for Be. No measured shift was compared for Ga.", "limits": "There is no silicon channel, gate metal or fixed charge, and the layer was put at the interface by hand. The potentials have no explicit long-range electrostatics. PET-MAD's energies favour large dipoles more than r²SCAN's do, so it probably exaggerates differences between layers. The slab's free faces can set its gap. The melt's height is fixed by an assumed volume for each oxide, which the added thickness mostly repeats.", "note": "This is one small glass. Its step scatters from glass to glass by 0.6 to 1.2 V, depending on the layer, so only the mean of many is a prediction. A state's shares are as the DFT code divides it among the atoms, and another division would give other shares.", "zero_of_the_shifts": "The blank only adds HfO₂ to HfO₂, which should shift nothing, yet its vacuum step lies 0.26 ± 0.05 V from that of the stack with no layer, for an unknown cause. So the zero of these shifts is unsure by about that much, and those from the blank were mostly more negative than the measured ones.", "threshold_shift_of_all_cells_V": {"mean": 0.144, "standard_error": 0.078, "cells": 127, "mean_from_the_stack_with_no_layer": 0.412}, "r2SCAN": {"vacuum_step_hafnia_less_silica_eV": -1.892, "slab_gap_eV": 3.579, "highest_filled_state_shares": {"O": 0.95, "Si": 0.0, "Hf": 0.04, "Be": 0.01, "Ga": 0.0}, "lowest_empty_state_shares": {"O": 0.43, "Si": 0.0, "Hf": 0.56, "Be": 0.0, "Ga": 0.0}, "threshold_shift_V": 0.47, "largest_force_left_eV_per_angstrom": 0.071, "dopants": {"Be": {"effective_coordination_number": 3.33, "oxygen_bond_angstrom": 1.596, "share_of_its_oxygens_on_Si": 0.48, "share_of_its_oxygens_on_Hf": 0.76}, "Ga": {"effective_coordination_number": 3.83, "oxygen_bond_angstrom": 1.873, "share_of_its_oxygens_on_Si": 0.57, "share_of_its_oxygens_on_Hf": 0.57}}, "Si_O_Si_bridges": 41, "oxygens_on_one_Si": 14, "O_O_bonds": 0}, "structure_from_the_learned_potentials": {"cell_angstrom": [10.5, 10.5, 28.0], "elements": "O O Si O O O O O O Si Si O Si Si Si O O O Si O O O Si O O O Si Si O O Si O O O Si O Si O O Si O O O O O Si O Si O Si Si O O Si Si Si O O O O O Si O O O O Si Si O O O O Hf Hf O Hf O O Hf O Hf O O Hf Hf O Hf O Hf O O O O O O Hf O O O O O Hf O Hf O O Hf Hf O O Hf O O O O O O O O O Hf O O O O Hf O O Hf Hf Hf O O Hf O Hf Hf O O O O O Hf O Be O Be Ga O Be O Be Be O O O O Ga Be O O", "tags": "10000100011111010100010000011110100100011101110110011100100100010010101011121212111122212122221111112211112121212221212212112212111122222222112211111111111111111", "positions_angstrom": [[5.535, 4.539, 10.262], [2.27, 1.735, 8.463], [4.449, 5.534, 6.266], [8.019, 7.15, 5.273], [8.524, 3.012, 6.498], [8.199, 4.368, 10.852], [5.318, 6.712, 5.525], [0.569, 9.319, 8.713], [6.514, 10.289, 7.763], [2.651, 0.751, 9.707], [8.915, 7.606, 14.35], [5.84, 8.653, 9.83], [9.949, 0.157, 14.028], [4.129, 1.426, 12.257], [6.81, 8.898, 8.581], [9.852, 0.146, 12.41], [5.598, 1.404, 5.9], [8.325, 9.063, 9.207], [6.651, 0.181, 6.165], [6.735, 7.722, 7.471], [9.37, 0.597, 7.917], [4.258, 2.955, 12.713], [8.494, 4.187, 7.61], [1.124, 5.967, 8.389], [9.398, 8.479, 6.964], [2.342, 7.92, 7.242], [1.857, 1.486, 6.875], [9.564, 3.693, 10.256], [3.841, 1.275, 10.647], [3.148, 5.715, 13.306], [0.173, 1.359, 11.683], [7.057, 4.287, 8.31], [4.536, 7.212, 11.543], [2.818, 5.676, 6.172], [5.484, 4.293, 8.655], [4.862, 3.132, 18.369], [4.62, 2.615, 6.398], [8.17, 0.663, 5.728], [8.886, 5.684, 7.194], [5.973, 7.861, 11.229], [6.767, 10.312, 14.633], [7.147, 6.679, 10.982], [1.88, 10.378, 6.644], [2.982, 8.253, 18.508], [9.618, 2.194, 10.817], [0.782, 6.005, 9.997], [4.791, 5.529, 7.861], [3.044, 6.831, 12.033], [5.504, 0.623, 12.505], [1.972, 9.331, 7.877], [1.638, 6.504, 6.922], [0.414, 4.516, 10.594], [0.237, 4.013, 15.832], [6.766, 5.028, 11.235], [9.27, 1.555, 6.594], [6.573, 7.714, 5.851], [9.99, 6.894, 10.313], [0.367, 1.914, 6.316], [4.869, 4.063, 5.666], [6.537, 8.758, 12.433], [4.868, 2.918, 8.0], [9.285, 6.987, 6.312], [3.149, 9.836, 8.869], [5.668, 4.989, 15.352], [9.59, 3.572, 8.638], [6.321, 9.27, 5.378], [5.81, 9.839, 13.437], [9.541, 9.507, 8.22], [1.351, 0.76, 10.735], [3.066, 2.214, 6.078], [2.171, 6.416, 10.756], [0.346, 6.641, 5.92], [6.229, 3.716, 16.943], [9.772, 5.57, 16.972], [7.593, 2.341, 16.924], [3.177, 0.65, 21.19], [3.306, 0.027, 16.295], [8.427, 9.742, 20.711], [4.81, 9.221, 18.469], [6.676, 7.336, 22.724], [7.386, 0.512, 16.321], [6.654, 8.377, 18.772], [10.096, 4.653, 18.74], [4.043, 4.0, 14.381], [10.176, 5.897, 21.201], [3.173, 4.523, 22.675], [8.43, 3.233, 22.297], [1.251, 6.032, 17.529], [4.928, 8.484, 22.295], [8.628, 9.568, 16.963], [1.428, 7.014, 20.909], [4.925, 1.768, 20.904], [4.927, 7.016, 20.906], [3.175, 9.774, 22.658], [2.557, 7.622, 15.451], [3.782, 1.667, 17.321], [2.105, 2.849, 17.481], [5.725, 0.289, 17.565], [2.96, 0.748, 13.186], [0.798, 9.332, 16.673], [10.175, 7.336, 22.724], [3.177, 5.897, 21.201], [10.134, 0.169, 19.105], [1.527, 4.364, 18.649], [2.398, 2.815, 14.781], [4.948, 7.728, 16.981], [6.676, 5.9, 21.198], [1.318, 9.562, 18.54], [10.181, 2.083, 22.718], [0.59, 2.332, 12.979], [8.427, 8.487, 22.296], [4.906, 2.582, 15.81], [8.432, 4.492, 20.718], [1.431, 1.767, 20.899], [1.422, 9.739, 20.711], [5.974, 5.392, 18.375], [6.679, 9.779, 22.667], [3.322, 5.4, 19.008], [4.932, 9.74, 20.712], [10.182, 4.526, 22.675], [6.771, 6.816, 17.186], [3.177, 2.08, 22.724], [0.063, 8.106, 19.1], [7.446, 7.118, 14.936], [4.922, 4.49, 20.718], [4.926, 3.233, 22.299], [9.359, 9.223, 14.559], [6.677, 4.526, 22.669], [3.128, 6.664, 17.109], [8.814, 8.876, 18.86], [2.696, 9.583, 14.71], [3.022, 4.899, 16.024], [8.425, 7.016, 20.907], [10.179, 0.648, 21.191], [6.677, 2.086, 22.72], [1.427, 8.483, 22.295], [6.677, 0.65, 21.192], [3.179, 7.334, 22.727], [10.176, 9.777, 22.666], [8.428, 1.767, 20.904], [9.942, 7.186, 15.571], [3.244, 0.4, 18.98], [1.43, 3.232, 22.297], [1.427, 4.488, 20.716], [1.827, 1.678, 13.858], [1.001, 0.292, 14.466], [1.831, 3.668, 15.95], [9.826, 3.097, 14.47], [2.275, 7.926, 12.981], [8.936, 6.992, 11.37], [9.1, 7.168, 12.854], [4.747, 4.544, 19.095], [9.98, 8.836, 16.142], [7.848, 5.045, 16.548], [4.501, 9.164, 14.041], [8.66, 4.281, 13.873], [9.139, 1.341, 14.822], [7.219, 5.258, 14.314], [2.478, 6.886, 14.145], [6.254, 4.994, 12.744], [8.609, 7.027, 17.914]]}, "structure_after_r2SCAN": {"cell_angstrom": [10.5, 10.5, 28.0], "elements": "O O Si O O O O O O Si Si O Si Si Si O O O Si O O O Si O O O Si Si O O Si O O O Si O Si O O Si O O O O O Si O Si O Si Si O O Si Si Si O O O O O Si O O O O Si Si O O O O Hf Hf O Hf O O Hf O Hf O O Hf Hf O Hf O Hf O O O O O O Hf O O O O O Hf O Hf O O Hf Hf O O Hf O O O O O O O O O Hf O O O O Hf O O Hf Hf Hf O O Hf O Hf Hf O O O O O Hf O Be O Be Ga O Be O Be Be O O O O Ga Be O O", "tags": "10000100011111010100010000011110100100011101110110011100100100010010101011121212111122212122221111112211112121212221212212112212111122222222112211111111111111111", "positions_angstrom": [[5.543, 4.447, 10.273], [2.27, 1.735, 8.463], [4.449, 5.534, 6.266], [8.019, 7.15, 5.273], [8.524, 3.012, 6.498], [8.238, 4.151, 10.858], [5.318, 6.712, 5.525], [0.569, 9.319, 8.713], [6.514, 10.289, 7.763], [2.778, 0.749, 9.659], [9.289, 7.219, 14.239], [5.873, 8.558, 9.832], [10.275, -0.184, 13.861], [4.465, 1.154, 12.088], [6.81, 8.898, 8.581], [10.031, -0.034, 12.273], [5.598, 1.404, 5.9], [8.324, 9.062, 9.203], [6.651, 0.181, 6.165], [6.735, 7.722, 7.471], [9.37, 0.597, 7.917], [4.755, 2.641, 12.602], [8.494, 4.187, 7.61], [1.124, 5.967, 8.389], [9.398, 8.479, 6.964], [2.342, 7.92, 7.242], [1.857, 1.486, 6.875], [9.633, 3.584, 10.249], [4.057, 1.215, 10.502], [3.405, 5.394, 13.174], [0.336, 1.227, 11.614], [7.057, 4.287, 8.31], [4.682, 6.998, 11.466], [2.818, 5.676, 6.172], [5.484, 4.293, 8.655], [5.378, 2.676, 18.184], [4.62, 2.615, 6.398], [8.17, 0.663, 5.728], [8.886, 5.684, 7.194], [6.107, 7.657, 11.145], [7.133, 10.052, 14.432], [7.255, 6.466, 10.855], [1.88, 10.378, 6.644], [3.493, 7.818, 18.303], [9.789, 2.078, 10.765], [0.833, 5.934, 9.989], [4.791, 5.529, 7.861], [3.214, 6.555, 11.964], [5.802, 0.26, 12.242], [1.972, 9.331, 7.877], [1.638, 6.504, 6.922], [0.447, 4.454, 10.598], [0.672, 3.626, 15.694], [6.83, 4.849, 11.204], [9.27, 1.555, 6.594], [6.573, 7.714, 5.851], [10.061, 6.855, 10.278], [0.367, 1.914, 6.316], [4.869, 4.063, 5.666], [6.818, 8.425, 12.358], [4.868, 2.918, 8.0], [9.285, 6.987, 6.312], [3.149, 9.836, 8.869], [6.113, 4.702, 15.356], [9.59, 3.572, 8.638], [6.321, 9.27, 5.378], [6.111, 9.571, 13.297], [9.541, 9.507, 8.22], [1.543, 0.674, 10.718], [3.066, 2.214, 6.078], [2.267, 6.256, 10.713], [0.346, 6.641, 5.92], [6.766, 3.289, 16.804], [10.296, 5.213, 16.881], [8.085, 1.88, 16.869], [3.731, 0.083, 20.978], [3.679, -0.357, 16.159], [8.981, 9.175, 20.5], [5.334, 8.797, 18.276], [7.23, 6.77, 22.513], [7.888, 0.111, 16.125], [7.198, 7.998, 18.553], [10.662, 4.357, 18.682], [4.52, 3.694, 14.244], [10.731, 5.331, 20.99], [3.727, 3.957, 22.463], [8.984, 2.666, 22.086], [1.788, 5.593, 17.342], [5.482, 7.918, 22.084], [9.148, 9.152, 16.732], [1.982, 6.447, 20.697], [5.48, 1.202, 20.693], [5.482, 6.449, 20.695], [3.729, 9.207, 22.446], [3.078, 7.234, 15.365], [4.304, 1.25, 17.103], [2.586, 2.395, 17.274], [6.184, -0.136, 17.332], [3.295, 0.46, 12.981], [1.327, 8.947, 16.351], [10.73, 6.769, 22.512], [3.731, 5.33, 20.99], [10.689, -0.298, 18.878], [2.072, 3.923, 18.443], [2.856, 2.467, 14.567], [5.469, 7.283, 16.838], [7.23, 5.333, 20.987], [1.881, 9.153, 18.261], [10.735, 1.517, 22.506], [0.851, 2.103, 12.928], [8.981, 7.921, 22.084], [5.416, 2.228, 15.618], [8.986, 3.925, 20.507], [1.985, 1.201, 20.688], [1.977, 9.173, 20.499], [6.542, 4.924, 18.291], [7.233, 9.213, 22.456], [3.871, 4.908, 18.82], [5.486, 9.174, 20.5], [10.736, 3.959, 22.464], [7.262, 6.368, 17.05], [3.731, 1.513, 22.513], [0.641, 7.669, 18.746], [7.858, 6.773, 14.924], [5.477, 3.923, 20.507], [5.48, 2.666, 22.088], [9.772, 8.824, 14.317], [7.232, 3.96, 22.458], [3.679, 6.229, 16.944], [9.373, 8.445, 18.622], [2.977, 9.214, 14.592], [3.457, 4.472, 15.869], [8.98, 6.45, 20.695], [10.733, 0.082, 20.98], [7.231, 1.52, 22.509], [1.981, 7.917, 22.084], [7.231, 0.084, 20.981], [3.734, 6.767, 22.516], [10.73, 9.211, 22.455], [8.982, 1.201, 20.693], [10.4, 6.805, 15.381], [3.784, -0.061, 18.792], [1.984, 2.666, 22.086], [1.981, 3.922, 20.504], [2.19, 1.366, 13.672], [1.338, -0.036, 14.222], [2.284, 3.261, 15.754], [10.163, 2.747, 14.397], [2.48, 7.614, 12.988], [8.981, 6.763, 11.296], [9.262, 6.643, 12.779], [5.298, 4.059, 18.921], [10.469, 8.448, 15.918], [8.392, 4.606, 16.408], [4.811, 8.913, 13.933], [8.838, 3.728, 13.76], [9.51, 0.941, 14.769], [7.604, 4.942, 14.208], [2.801, 6.524, 14.09], [6.426, 4.832, 12.755], [9.105, 6.601, 17.756]]}, "run_times": ["melt and quench of 2 cells with the learned potential PET-MAD, 64 runs (161 atoms): 1,880 to 5,848 s each on 4 vCPUs (AMD EPYC, Intel Xeon).", "r²SCAN relaxation, 127 runs (161 atoms): 128 to 845 s each on 16 vCPUs (AMD EPYC, Intel Xeon).", "HSE06 single point, 4 runs (161 atoms): 317 to 617 s each on 16 vCPUs (AMD EPYC)."]}